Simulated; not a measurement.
{"formula": "Cu3GaAl2Se6", "space_group": "C2", "property": "self-trapping of a carrier as a small polaron", "of": {"carrier": "electron"}, "method": {"name": "r²SCAN supercell at one k-point, searched from several distortions in PBEsol, with the carrier's self-interaction avoided by taking its energy from an orbital of the distorted, neutral cell and its forces from a run with a twentieth of it, and corrected for the cell's size", "program": "VASP 6.6.1, with our DFT code for the permittivities, and pydefect 0.10.1 for the correction", "known_error": "In 34 cases in oxides and halides, of which only three were free holes, it agreed with measurement on whether a carrier traps itself."}, "notes": ["A starting distortion around a single atom was calculated for Ga and Cu, and for no other element. A lower state may have been missed, since the starting structures covered three of the four sites of Cu.", "Only a few of the crystal's bonds and sites were distorted, so a trap elsewhere isn't ruled out.", "The remaining notes are on the crystal's structure and ground state.", "r²SCAN puts Cu's and Ag's filled d levels too high, so such a compound's gap is typically 0.6 to 1.1 eV too narrow, and can close."], "structure": {"cell": {"a": 7.919, "b": 11.061, "c": 12.521, "beta": 108.43}, "sites": [["Cu", "2a", 0, 0, 0], ["Cu", "2b", 0, 0.2517, 0.5], ["Cu", "4c", 0.1665, 0.5008, 0.3336], ["Cu", "4c", 0.1666, 0.75, 0.8328], ["Ga", "4c", 0.1668, 0.2505, 0.8337], ["Al", "2a", 0, 0.5005, 0], ["Al", "2b", 0, 0.7507, 0.5], ["Al", "4c", 0.1669, 1.0006, 0.3334], ["Se", "4c", 0.0822, 0.6245, 0.1665], ["Se", "4c", 0.0814, 0.8758, 0.6656], ["Se", "4c", 0.0834, 0.3765, 0.6662], ["Se", "4c", 0.0845, 0.1244, 0.1669], ["Se", "4c", 0.25, 0.3762, 0.0013], ["Se", "4c", 0.2495, 0.626, 0.5011]], "relaxed_in": "r²SCAN", "starting_structure": "a guess, made by putting other elements into another crystal's structure, and relaxing or resizing it with learned potentials"}, "values": {"trapping_energy_eV": 0.0}, "ground_state": {"method": "r²SCAN", "program": "our DFT code", "energy_above_hull_meV_per_atom": 1, "magnetic_order": "none"}, "notes_on_the_results": {"notes": ["The supercell has 72 atoms, and its images lie 11.1 Å apart. In that cell, at one mean-value k-point, away from Γ, VASP relaxed four starting distortions with PBEsol, in which none bound the electron, and then the likeliest that hadn't stayed localised with r²SCAN. In r²SCAN, at that k-point, the undistorted cell's lowest empty orbital is 53% on Se, 29% on Ga and 15% on Cu, counting only what lies within spheres about the atoms, which would miss much of it if it is s-like.", "No self-trapped electron was found. Held on a single Ga (one with 4 Se neighbours), it costs 0.6 eV more than a free one in PBEsol. From the likeliest other starting structure it spread too far to count as localised in both functionals, even when the forces that it exerts on the atoms were artificially increased. So the trapping energy is given as 0. A large polaron, wider than the cell, isn't ruled out."]}, "run_times": {"this_property": ["Our DFT code, r²SCAN single point (24 atoms, 24 k-points): 23 s on 4 vCPUs (AMD EPYC).", "Our DFT code, r²SCAN DFPT Γ-point phonons, permittivity and Born charges with their ground state (24 atoms, 45 k-points, 192-point k-mesh for the density and further k-points of its own for the field's response): 12 min on 16 vCPUs (AMD EPYC).", "pydefect, finite-size charge corrections: 5 s on 4 vCPUs (AMD EPYC)."]}}